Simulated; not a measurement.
{"formula": "FeNiP6", "space_group": "C2/m", "property": "Bader charges", "method": {"name": "r²SCAN, with Bader's analysis of the density", "program": "our DFT code", "known_error": "In our tests on over 100 crystals, our DFT code's and VASP's mean charges of an element differed by 0.01 e in the median, and by about 0.3 e at most, in perchlorates, where our DFT code's match a calculation with all the electrons."}, "notes": ["A Bader charge is not an oxidation state: in a salt it's usually smaller, and in an alloy it also counts how the atoms share the space.", "Our own script averages the atoms' charges, and gives any maximum of the density on a bond between two like atoms of a non-metal or metalloid to those atoms.", "Electrons between the atoms, as in an electride, count as an atom's unless the density has a maximum there."], "structure": {"cell": {"a": 10.913, "b": 7.736, "c": 7.725, "beta": 134.89}, "sites": [["Fe", "4e", 0.25, 0.25, 0], ["Ni", "4f", 0.25, 0.25, 0.5], ["P", "4i", 0.1471, 0, 0.5032], ["P", "4i", 0.1559, 0, 0.8025], ["P", "8j", 0.0056, 0.3549, 0.6568], ["P", "8j", 0.1449, 0.1512, 0.1397]], "relaxed_in": "r²SCAN", "starting_structure": "a calculated one from the Materials Project"}, "values": {"mean_charges_e": {"Fe": 0.31, "Ni": 0.17, "P": -0.08}, "mean_basin_volumes_Å3": {"Fe": 10.1, "Ni": 10.7, "P": 15.8}}, "ground_state": {"method": "r²SCAN", "program": "our DFT code", "energy_above_hull_meV_per_atom": 0, "magnetic_order": "none"}, "run_times": {"this_property": ["Our DFT code, r²SCAN single point with Bader charges (16 atoms, 448 k-points): 30 s on 16 vCPUs (AMD EPYC)."]}}